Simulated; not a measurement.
{"formula": "Na3Y2PuS6", "space_group": "C2/m", "property": "refractive index and optical absorption", "method": {"name": "r²SCAN by independent particles, moved to HSE06's gap, without excitons, local fields, phonons or spin–orbit coupling", "program": "dft", "known_error": "We have no test on magnets, and in our tests on 54 other crystals with direct gaps over 1.2 eV, it missed the refractive index measured below the gap by 3% on average."}, "notes": ["Spin–orbit coupling, which is left out, splits a partly filled f shell, and may change the gap and this spectrum markedly.", "The onsets share the error of HSE06's gap. We have no test on such magnets, and in our tests on four magnetic dioxides of actinides HSE06 missed the measured gap by 0.3 eV on average.", "Coordinates of k are in the reciprocal axes of the conventional cell.", "The remaining notes are on the crystal's structure and ground state.", "A partly filled 5f shell has several states in r²SCAN, and a calculation can end in one that is up to 0.1 eV per atom above the lowest, with another gap and another ranking of the magnetic orders.", "r²SCAN puts the filled 5f levels of plutonium too high and the empty ones too low, so the real gap may be much wider than r²SCAN's.", "With spin–orbit coupling a gap in r²SCAN is usually too narrow, so it needn't be nearer the real one than the gap without.", "r²SCAN can choose the wrong magnetic order, or give one to a crystal that really has none."], "caution": "Some of these results are doubtful; see the notes after them.", "structure": {"cell": {"a": 6.968, "b": 12.029, "c": 7.002, "beta": 109.35}, "sites": [["Na", "2a", 0, 0, 0], ["Na", "4g", 0, 0.3334, 0], ["Y", "4h", 0, 0.1666, 0.5], ["Pu", "2d", 0, 0.5, 0.5], ["S", "4i", 0.2375, 0, 0.7301], ["S", "8j", 0.2458, 0.3309, 0.729]], "relaxed_in": "r²SCAN", "starting_structure": "a calculated one from the Alexandria database"}, "values": {"refractive_index_at_long_wavelengths": 2.13, "electronic_permittivity": 4.52, "refractive_index_at_589_nm": 2.2, "refractive_index_at_589_nm_by_polarisation": {"nearly perpendicular to the ab plane": 2.09, "at 4° from a": 2.26, "along b": 2.26}, "birefringence_at_long_wavelengths": 0.137, "birefringence_at_589_nm": 0.169, "abbe_number": null, "onset_of_direct_absorption_at_1_per_μm_eV": 2.96, "onset_above_band_gap_eV": 0.51, "onset_of_direct_absorption_at_10_per_μm_eV": 4.29, "direct_absorption_at_589_nm_per_μm": 0, "efficiency_of_an_ideal_solar_cell_0.5_μm_thick_by_direct_absorption_percent": 3.8}, "ground_state": {"method": "r²SCAN", "program": "dft", "energy_above_hull_meV_per_atom": 1, "magnetic_order": "ferromagnetic", "kind_of_order_is_decided_in_this_method": false}, "notes_on_the_results": {"notes": ["Every transition is moved up by 1.78 eV, which makes the least direct gap 2.77 eV, as in HSE06. The band gap in HSE06 is 2.45 eV, and without phonons nothing is absorbed between the two.", "The transition across r²SCAN's least direct gap, at a point near k = (0, 0.67, 0), is forbidden or nearly so: its Kane energy 2|p|²/m is under 0.01 eV. The first transition at that point whose mean Kane energy is 1 eV or more lies 2.82 eV higher.", "Some polarisation reaches 1 per μm at 2.93 eV, and at 3.07 eV all of them do, a spread of 0.14 eV. The first polarisation lies nearly perpendicular to the bc plane and the last at 6° from c, 74° apart. In between, the strongest absorption falls back to 1.4 per μm, at 2.99 eV.", "Up to 10 eV, the mean ε₂, smoothed by 0.1 eV, has peaks of 1.7 at 4.7 eV, 6.3 at 6.0 eV and 8.2 at 8.7 eV.", "The mean index rises by 0.0671 from 656 to 486 nm, for an Abbe number of 18.0, which doesn't count, since with phonons the crystal would absorb some of that light across its indirect gap.", "Sunlight (AM1.5G) offers 6.9 mA/cm² above the band gap of 2.45 eV, of which a film 500 nm thick on a mirror, with no reflection at its front, absorbs 2.0 by direct transitions. With only the radiative loss of a perfect absorber with that gap, a film's efficiency would be 3.8%. With so indirect a gap a real film also absorbs with a phonon's help, as silicon does, and could be far more efficient. That is as uncertain as the absorption near the edge.", "The shift exceeds the gap that it corrects, so the strength of the absorption near the edge is uncertain. Where that absorption is strong, the index is uncertain too, even at long wavelengths. In a magnet one shift for all transitions is crude, and those within an ion's own shell, which colour many such crystals, are missing. With Pu, spin–orbit coupling could lower the edge by anything from almost nothing to about 1.2 eV, and no value from this spectrum is corrected for that. If p, d or f levels of Pu form a band edge, spin–orbit coupling mixes them, which can brighten a weak or forbidden transition, though not one that parity forbids, and can shrink the spread between polarisations. r²SCAN misplaces the f levels of Pu, so the transitions from or to them are unreliable.", "The remaining notes are on the crystal's structure and ground state.", "The ground state's moments on plutonium are the spins alone, without the orbital moments that spin–orbit coupling brings. The real moments on plutonium, and their order, may be quite different, or they may vanish.", "The magnetic order is undecided, since the lowest states are too close to rank with confidence."]}, "run_times": {"this_property": ["HSE06 single point with band energies, 2 runs (12 atoms, 3×3×3 k-mesh, bands at 8 k-points, spin-polarised): 5.3 to 6.0 min each on 16 vCPUs (Intel Xeon).", "PBEsol+U single point, 2 runs (12 atoms, 12 k-points, spin-polarised): 13 to 15 s each on 4 vCPUs.", "PBEsol+U search for the lowest filling of the orbitals (12 atoms, 12 k-points, spin-polarised, light settings): 52 s on 4 vCPUs (Intel Xeon).", "r²SCAN single point with independent-particle optics, 2 runs (12 atoms, 192 k-points, spin-polarised): 88 s (1 k-point for the optics, 40 empty bands) and 4.2 min (74 empty bands, k·p interpolation between the k-points) on 16 vCPUs.", "Together these used 4.6 vCPU-hours."]}}